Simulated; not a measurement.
{"formula": "Ni4FeS4", "space_group": "I-42m", "property": "magnetic moments under pressure", "method": {"name": "r²SCAN, from cells of slightly less and more volume with the shape and atoms relaxed, at 0 K", "program": "dft", "known_error": "In our tests of r²SCAN on three strongly magnetic metals, the net moment's fall with pressure was within 12% of the measured one in two of them, but three times too small in YFe₂, and in 29 crystals whose d ln m/d ln V was 1 or more, another meta-GGA found no magnetic order in half, and typically differed by a factor of two in the rest."}, "notes": ["The remaining notes are on the crystal's structure and ground state.", "r²SCAN can give a metal moments that are too large, or that the real one lacks, and can choose the wrong order."], "structure": {"cell": {"a": 5.131, "c": 10.215}, "sites": [["Ni", "4c", 0, 0.5, 0], ["Ni", "4e", 0, 0, 0.2513], ["Fe", "2a", 0, 0, 0], ["S", "8i", 0.2495, 0.2495, 0.3738]], "relaxed_in": "r²SCAN", "starting_structure": "a calculated one from the Open Quantum Materials Database"}, "values": {"log_moment_slope_with_log_volume": 2.62, "hydrostatic_bulk_modulus_GPa": 95.8}, "ground_state": {"method": "r²SCAN", "program": "dft", "energy_above_hull_meV_per_atom": 56, "magnetic_order": "ferrimagnetic"}, "notes_on_the_results": {"notes": ["With 2% less and more volume (steps of 0.02 in ln V), and the shape and atoms relaxed, in the same magnetic order, the pressure changes by +2.00 and −1.83 GPa, which is a bulk modulus of 95.8 GPa. Each 1% of volume changes a by 0.35% and c by 0.29%.", "The integral of the spin density's size, which is 0.60 μB per atom, changes by −5.70% when squeezed and by +4.77% when stretched, so d ln m/d ln V is 2.62. The net moment changes by +0.093 and −0.062 μB per formula unit."]}, "run_times": {"this_property": ["r²SCAN relaxation in a fixed cell, 5 runs (9 atoms, 800 k-points, spin-polarised): from 26 s (2 steps) to 39 s (3 steps) on 16 vCPUs (AMD EPYC), summing to 2.6 min."]}}